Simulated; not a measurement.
{"formula": "Pr2AuP3", "space_group": "Pnma", "property": "plasma frequency and Fermi velocity", "method": {"name": "r²SCAN", "program": "Our DFT code and BoltzTraP2 26.3.1", "known_error": "In our tests on 28 metals, its plasma frequencies missed the measured ones by 13% in the median and were mostly too high, most of all in the magnets Fe and FeSn, at 1.7 and 2.6 times the measured."}, "notes": ["BoltzTraP2 interpolated the bands from 198 irreducible k-points. The sums over the Fermi surface are at 300 K, without spin–orbit coupling. The plasma frequency is Drude's, unscreened. All electrons are taken to have one mean free path λ, which isn't calculated. Correlations that make electrons heavier are left out.", "The remaining notes are on the crystal's structure and ground state.", "Pr is calculated as trivalent, with its 4f electrons held in the core, so their moment and levels are left out. Its PAW file is pslibrary's, regenerated with an added f projector that was set by agreement with VASP.", "The ground state's values with spin–orbit coupling are our DFT code's without it, plus the changes that VASP finds in r²SCAN, since our DFT code can't add it with our PAW files that hold 4f electrons in the core."], "structure": {"cell": {"a": 7.793, "b": 4.217, "c": 16.391}, "sites": [["Pr", "4c", 0.0917, 0.25, 0.2064], ["Pr", "4c", 0.2356, 0.25, 0.4791], ["Au", "4c", -0.0034, 0.25, 0.6433], ["P", "4c", 0.036, 0.25, 0.9048], ["P", "4c", 0.2031, 0.25, 0.7975], ["P", "4c", 0.3857, 0.25, 0.0918]], "relaxed_in": "r²SCAN", "starting_structure": "a measured one from the Crystallography Open Database"}, "values": {"plasma_frequency_eV": 1.36, "rms_fermi_velocity_1e5_m_per_s": 4.32, "resistivity_times_mean_free_path_1e-16_ohm_m2": 119, "lowest_plasma_frequency_eV": 0.85, "highest_plasma_frequency_eV": 1.92, "resistivity_times_mean_free_path_along_best_axis_1e-16_ohm_m2": 66.6, "resistivity_times_mean_free_path_along_worst_axis_1e-16_ohm_m2": 276}, "ground_state": {"method": "r²SCAN", "program": "our DFT code", "energy_above_hull_meV_per_atom": 40, "magnetic_order_without_4f_moments": "none"}, "notes_on_the_results": {"notes": ["The plasma frequency is 1.92 eV along b, 1.06 along a and 0.85 along c, with a root mean square of 1.36. On their own k-mesh, these sums have 0.085 states per eV and atom at the Fermi level.", "The resistivity times λ is 66.6 × 10⁻¹⁶ Ω m² along b, 154 along a and 276 along c, with a harmonic mean of 119."]}, "run_times": {"this_property": ["Our DFT code, r²SCAN single point with band energies, 5 runs (24 atoms, 100 k-points): from 20 s (bands at 38 k-points) to 57 s (bands at 320 k-points) on 16 vCPUs (AMD EPYC), summing to 3.1 min.", "BoltzTraP2, band interpolation and Boltzmann transport, 3 runs (24 atoms): from 2 s (8 bands, 38 irreducible k-points) to 3 s (8 bands, 198 irreducible k-points) on 4 vCPUs (AMD EPYC), summing to 7 s.", "Together these used 50 vCPU-minutes."]}}